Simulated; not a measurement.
{"formula": "Cs3La2ScSe6", "space_group": "C2/m", "property": "electric field gradients and quadrupole couplings", "method": {"name": "r²SCAN+rVV10", "program": "dft", "known_error": "In our tests on 74 crystals, 83 quadrupole couplings of various elements lay typically 10% from the measured ones, and within 25% four times in five, though small ones can be far off."}, "notes": ["The gradients are for atoms at rest. Vzz is the tensor's principal value of largest size. A coupling is the size of eQVzz/h, for the isotope's tabulated quadrupole moment Q (Stone, IAEA, INDC(NDS)-0833, 2021). A site's number counts its element's sites in the structure's order.", "The remaining notes are on the crystal's structure and ground state.", "The gap in r²SCAN+rVV10 is typically 20 to 30% too narrow, by our tests."], "structure": {"cell": {"a": 7.469, "b": 12.929, "c": 8.66, "beta": 106.73}, "sites": [["Cs", "2a", 0, 0, 0], ["Cs", "4g", 0, 0.3279, 0], ["La", "4h", 0, 0.1663, 0.5], ["Sc", "2d", 0, 0.5, 0.5], ["Se", "4i", 0.2533, 0, 0.6897], ["Se", "8j", 0.2173, 0.3451, 0.6869]], "relaxed_in": "r²SCAN+rVV10", "starting_structure": "a calculated one from the Alexandria database"}, "values": {"sites": {"Cs1": {"Vzz_1e21_V_per_m2": -14.5, "asymmetry": 0.01, "isotope": "133Cs", "quadrupole_coupling_size_MHz": 1.2, "highest_NQR_line_MHz": 0.258}, "Cs2": {"Vzz_1e21_V_per_m2": -13.8, "asymmetry": 0.05, "isotope": "133Cs", "quadrupole_coupling_size_MHz": 1.14, "highest_NQR_line_MHz": 0.245}, "La": {"Vzz_1e21_V_per_m2": 5.7, "asymmetry": 0.06, "isotope": "139La", "quadrupole_coupling_size_MHz": 28.4, "highest_NQR_line_MHz": 6.08}, "Sc": {"Vzz_1e21_V_per_m2": 0.24, "asymmetry": 0.53, "Vzz_axis": "at 78° to its shortest bond (to Se)", "isotope": "45Sc", "quadrupole_coupling_size_MHz": 1.27, "highest_NQR_line_MHz": 0.263}, "Se1": {"Vzz_1e21_V_per_m2": 4.78, "asymmetry": 0.11}, "Se2": {"Vzz_1e21_V_per_m2": 4.62, "asymmetry": 0.06}}}, "ground_state": {"method": "r²SCAN+rVV10", "program": "dft", "energy_above_hull_meV_per_atom": 23, "magnetic_order": "none"}, "run_times": {"this_property": ["r²SCAN+rVV10 single point with electric field gradients (12 atoms, 100 k-points): 11 s on 16 vCPUs (Intel Xeon)."]}}